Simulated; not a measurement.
{"formula": "Mg6RhAg2", "space_group": "P-3m1", "property": "relaxed structure and formation energy", "method": {"name": "r²SCAN", "program": "dft", "known_error": "On alloys and other crystals with few anions or none in our tests, it missed measured formation enthalpies by 0.05 eV per atom and volumes by 1.5% on average. Its competing phases and elements may have used any of our builds. Put on one zero, their energies agreed within 0.13 meV per atom in nine of ten, but about one magnetic run in fifty ended in another state."}, "notes": ["A learned potential took the relaxation's first steps, and DFT finished it. No distortion of lower symmetry was looked for, except any that an order of spins or orbitals brings, so the crystal may be unstable against one.", "The hull is built from a list of measured and predicted phases of these elements, in the same method. Most of those were relaxed by a learned potential and then loosely by DFT, which in a few left the potential's cell as it was.", "In our tests the cohesive energies of 22 transition metals missed by 0.4 eV per atom on average, and a compound carries its elements' errors in proportion.", "The states at the Fermi level are averaged over about 0.1 eV.", "A label such as Mg1 counts that element's sites, in the structure's order.", "The formation energy is relative to hcp Mg, fcc Rh and fcc Ag.", "Our list of phases has no other structure of this formula, so none was compared."], "structure": {"cell": {"a": 4.678, "c": 8.696}, "sites": [["Mg", "2c", 0, 0, 0.3009], ["Mg", "2d", "1/3", "2/3", 0.0874], ["Mg", "2d", "1/3", "2/3", 0.4431], ["Rh", "1a", 0, 0, 0], ["Ag", "2d", "1/3", "2/3", 0.7693]], "relaxed_in": "r²SCAN", "before_relaxation": {"source": "a calculated one from the Alexandria database", "space_group": "P-3m1", "cell": {"a": 4.705, "c": 8.779}, "sites": [["Mg", "2c", 0, 0, 0.302], ["Mg", "2d", "1/3", "2/3", 0.0885], ["Mg", "2d", "1/3", "2/3", 0.4442], ["Rh", "1a", 0, 0, 0], ["Ag", "2d", "1/3", "2/3", 0.7705]]}}, "values": {"formation_energy_eV_per_atom": -0.191, "energy_above_hull_meV_per_atom": 65, "cohesive_energy_eV_per_atom": 2.57, "band_gap_eV": 0.0, "states_at_fermi_level_per_eV_per_atom": 0.36, "unenhanced_sommerfeld_coefficient_mJ_per_K2_per_mol_of_atoms": 0.86, "density_g_per_cm3": 4.68, "volume_Å3_per_atom": 18.31, "magnetic_order": "none", "dimensions_of_bonding": 3, "is_polar": false, "nearest_neighbours_Å": {"Mg–Rh": 2.62, "Mg–Ag": 2.77}, "neighbours": {"Mg1": "1 Rh at 2.62 Å, 3 Ag at 2.77 Å and 6 Mg (3 at 2.97 and 3 at 3.28 Å)", "Mg2": "4 Ag (1 at 2.77 and 3 at 2.97 Å), 3 Rh at 2.81 Å and 7 Mg (1 at 3.09, 3 at 3.10 and 3 at 3.28 Å)", "Mg3": "4 Ag (1 at 2.84 and 3 at 3.27 Å) and 7 Mg (3 at 2.88, 3 at 2.97 and 1 at 3.09 Å)", "Rh": "8 Mg (2 at 2.62 and 6 at 2.81 Å) [cube]", "Ag": "11 Mg at 2.77 to 3.27 Å"}, "shortest_distances_of_other_pairs_Å": {"Rh–Ag": 3.36}, "lowest_mixture_of_other_formulas": [{"formula": "MgAg", "space_group": "Pm-3m", "share_of_atoms": 0.444, "formation_energy_eV_per_atom": -0.211, "structure_is_from": "the Materials Project"}, {"formula": "Mg44Rh7", "space_group": "F-43m", "share_of_atoms": 0.378, "formation_energy_eV_per_atom": -0.228, "structure_is_from": "the Materials Project"}, {"formula": "Mg2Rh", "space_group": "I4/mmm", "share_of_atoms": 0.178, "formation_energy_eV_per_atom": -0.429, "structure_is_from": "the Materials Project"}], "energy_above_that_mixture_meV_per_atom": 65}, "notes_on_the_results": {"notes": ["No lower state came from starting with parallel or opposed spins."]}, "run_times": {"relaxation_and_ground_state": ["The learned potential PET-MAD, first guess at the structure, which DFT may not use (9 atoms): 9 s on 4 vCPUs (AMD EPYC).", "r²SCAN single point, 7 runs (9 atoms): from 4 s (243 k-points, light settings) to 9 s (648 k-points) on 4 vCPUs (AMD EPYC), summing to 49 s.", "r²SCAN single point, 3 runs (18 atoms, 128 k-points, spin-polarised, light settings): 10 to 30 s each on 16 vCPUs (AMD EPYC), summing to 57 s.", "r²SCAN relaxation (9 atoms, 288 k-points, 5 steps): 8 s on 16 vCPUs (AMD EPYC).", "r²SCAN single point with band energies (9 atoms, 375 k-points, bands at 161 k-points): 7 s on 16 vCPUs (Intel Xeon).", "Together these used 23 vCPU-minutes."]}}